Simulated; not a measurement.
{"formula": "HfZrSeS5", "space_group": "Pm", "property": "Pockels effect", "method": {"name": "r²SCAN perturbation theory for χ⁽²⁾, the Raman tensors and the Born charges, and r²SCAN+rVV10 finite displacements for the vibrations at Γ, in a clamped cell at 0 K and at low optical frequency", "program": "The DFT code, with our own scripts for combining those by Veithen, Gonze and Ghosez's formula", "known_error": "In our tests on three crystals whose gaps in r²SCAN are under 1.5 eV, CdSe's r was 0.9 times the measured one, GaAs's 1.4 times, and CuCl's had the wrong sign."}, "notes": ["r is in Voigt's notation, with x along a, y along b and z normal to both. Symmetry gives the entries that aren't listed, and all change sign in the inverted crystal.", "Each largest value is over all polarisations of the light and directions of the field. The field's sense, which isn't given, is the one that makes r positive, and its parts' signs follow that.", "A field E changes the refractive index n by −n³rE/2.", "The electrons' and the ions' parts are given for the six largest entries only.", "The values leave out spin–orbit coupling.", "The remaining notes are on the crystal's structure and ground state.", "The gap in r²SCAN+rVV10 is typically 20 to 30% too narrow, by our tests."], "caution": "The crystal's structure or ground state is in some doubt; see the notes after the results.", "values": {"largest_r_pm_per_V": 7.16, "largest_n3r_pm_per_V": 172, "largest_n3r_over_the_permittivity_along_the_field_pm_per_V": 16.7, "of_the_largest_r": {"light_polarised": "at θ = 86° from z and φ = 180° from x", "field": "at θ = 86° from z and φ = 180° from x", "electrons_part_pm_per_V": 5.65, "ions_part_pm_per_V": 1.51, "clamped_permittivity_along_the_field": 10.5, "vibrations_that_give_most": [{"frequency_cm-1": 271, "part_pm_per_V": -1.87, "kinetic_energy": "58% on S and 28% on Zr"}, {"frequency_cm-1": 415, "part_pm_per_V": 1.6, "kinetic_energy": "76% on S and 19% on Se"}, {"frequency_cm-1": 255, "part_pm_per_V": 1.09, "kinetic_energy": "69% on S, 16% on Hf and 12% on Zr"}]}, "of_the_largest_n3r_over_the_permittivity": {"light_polarised": "along a", "field": "at θ = 65° from z and φ = 180° from x", "refractive_index": 2.891, "r_pm_per_V": 6.65, "electrons_part_pm_per_V": 5.18, "ions_part_pm_per_V": 1.47, "clamped_permittivity_along_the_field": 9.63, "vibrations_that_give_most": [{"frequency_cm-1": 415, "part_pm_per_V": 1.79, "kinetic_energy": "76% on S and 19% on Se"}, {"frequency_cm-1": 271, "part_pm_per_V": -1.79, "kinetic_energy": "58% on S and 28% on Zr"}]}, "r_pm_per_V": {"r11": 7.09, "r33": 1.35, "r21": 0.66, "r62": 0.64, "r51": -0.57, "r13": -0.55, "r53": -0.31, "r31": -0.3, "r42": -0.19, "r23": 0.04}, "electrons_parts_pm_per_V": {"r11": 5.59, "r33": 0.72, "r21": 0.32, "r62": 0.32, "r51": -0.63, "r13": -0.31}, "ions_parts_pm_per_V": {"r11": 1.51, "r33": 0.63, "r21": 0.34, "r62": 0.32, "r51": 0.06, "r13": -0.25}, "refractive_indices_for_light_polarised": {"at θ = 3° from z and φ = 180° from x": 2.331, "along b": 2.881, "at θ = 87° from z and φ = 0° from x": 2.893}}, "structure": {"cell": {"a": 5.131, "b": 3.636, "c": 9.22, "beta": 97.88}, "sites": [["Hf", "1a", 0, 0, 0], ["Zr", "1b", 0.4267, 0.5, 0.6975], ["Se", "1a", 0.1695, 0, 0.504], ["S", "1a", 0.4755, 0, 0.9024], ["S", "1a", 0.6064, 0, 0.5358], ["S", "1b", 0.246, 0.5, 0.1679], ["S", "1b", 0.8415, 0.5, 0.171], ["S", "1b", 0.9516, 0.5, 0.7989]], "relaxed_in": "r²SCAN+rVV10", "starting_structure": "a calculated one, made by putting other elements into a structure from the Materials Project or the Crystallography Open Database and relaxing it with the learned potential PET-OMat"}, "ground_state": {"method": "r²SCAN+rVV10", "program": "dft", "energy_above_hull_meV_per_atom": 10, "magnetic_order": "none"}, "notes_on_the_results": {"notes": ["The electrons' response keeps r²SCAN's own gap, which is about 1.3 eV on its k-mesh, though a mesh can miss the band edges. The cell is clamped, as above its acoustic resonances, so the part that a piezoelectric strain adds is left out.", "The product n³r is largest for about the same light and field as r.", "The remaining notes are on the crystal's structure and ground state.", "The crystal's relaxation moved far from the starting structure."]}, "run_times": {"this_property": ["r²SCAN DFPT Raman tensors and χ⁽²⁾ with their ground state (8 atoms, 105 k-points, 1,232-point k-mesh for the density and further k-points of its own for the field's response): 7.4 min on 16 vCPUs (AMD EPYC).", "r²SCAN+rVV10 finite-difference Γ-point phonons with their ground state (8 atoms, 150 k-points): 97 s on 16 vCPUs (AMD EPYC).", "r²SCAN DFPT permittivity and Born charges with their ground state (8 atoms, 150 k-points, 585-point k-mesh for the density and further k-points of its own for the field's response): 1.8 min on 16 vCPUs (Intel Xeon).", "Together these used 2.9 vCPU-hours."]}}